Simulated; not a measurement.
{"formula": "Rb3Mg2CdF9", "space_group": "P-3m1", "property": "relaxed structure and formation energy", "method": {"name": "r²SCAN", "program": "dft", "known_error": "On oxides and halides in our tests, it missed measured formation enthalpies by 0.07 eV per atom and volumes by 1% on average. Its competing phases and elements may have used any of our builds. Put on one zero, their energies agreed within 0.13 meV per atom in nine of ten, but about one magnetic run in fifty ended in another state."}, "notes": ["A learned potential took the relaxation's first steps, and DFT finished it. No distortion of lower symmetry was looked for, except any that an order of spins or orbitals brings, so the crystal may be unstable against one.", "The hull is built from a list of measured and predicted phases of these elements, in the same method. Most of those were relaxed by a learned potential and then loosely by DFT, which in a few left the potential's cell as it was.", "A label such as Rb1 counts that element's sites, in the structure's order.", "The formation energy is relative to bcc Rb, hcp Mg, hcp Cd and F₂ molecules.", "Our list of phases has no other structure of this formula, so none was compared.", "The gap of a halide in r²SCAN is typically 25 to 35% too narrow, by our tests."], "structure": {"cell": {"a": 5.885, "c": 7.239}, "sites": [["Rb", "1a", 0, 0, 0], ["Rb", "2d", "1/3", "2/3", 0.3348], ["Mg", "2d", "1/3", "2/3", 0.846], ["Cd", "1b", 0, 0, 0.5], ["F", "3e", 0.5, 0, 0], ["F", "6i", 0.1757, 0.8243, 0.6816]], "relaxed_in": "r²SCAN", "before_relaxation": {"source": "a calculated one from the Alexandria database", "space_group": "P-3m1", "cell": {"a": 5.981, "c": 7.365}, "sites": [["Rb", "1a", 0, 0, 0], ["Rb", "2d", "1/3", "2/3", 0.3341], ["Mg", "2d", "1/3", "2/3", 0.8465], ["Cd", "1b", 0, 0, 0.5], ["F", "3e", 0.5, 0, 0], ["F", "6i", 0.1757, 0.8243, 0.681]]}}, "values": {"formation_energy_eV_per_atom": -3.271, "energy_above_hull_meV_per_atom": 2, "cohesive_energy_eV_per_atom": 4.25, "band_gap_eV": 6.34, "gap_is_direct": false, "least_direct_gap_eV": 6.4, "density_g_per_cm3": 4.5, "volume_Å3_per_atom": 14.48, "magnetic_order": "none", "dimensions_of_bonding": 3, "is_polar": false, "nearest_neighbours_Å": {"Mg–F": 2.0, "Cd–F": 2.22, "Rb–F": 2.92}, "neighbours": {"Rb1": "12 F (6 at 2.92 and 6 at 2.94 Å) [RbF₁₂ cuboctahedron]", "Rb2": "12 F (6 at 2.95, 3 at 2.96 and 3 at 2.98 Å) [RbF₁₂ cuboctahedron]", "Mg": "6 F (3 at 2.00 and 3 at 2.03 Å) [MgF₆ octahedron]", "Cd": "6 F at 2.22 Å [CdF₆ octahedron]", "F1": "2 Mg at 2.03 Å (180° apart) and 4 Rb (2 at 2.94 and 2 at 2.96 Å)", "F2": "1 Mg at 2.00 Å, 1 Cd at 2.22 Å and 4 Rb (1 at 2.92, 2 at 2.95 and 1 at 2.98 Å)"}, "shortest_distances_of_other_pairs_Å": {"Rb–Mg": 3.54, "Rb–Cd": 3.6}, "lowest_mixture_of_other_formulas": [{"formula": "Rb2MgCdF6", "space_group": "Fm-3m", "share_of_atoms": 0.667, "formation_energy_eV_per_atom": -3.138, "structure_is_from": "Alexandria"}, {"formula": "RbMgF3", "space_group": "Pm-3m", "share_of_atoms": 0.333, "formation_energy_eV_per_atom": -3.541, "structure_is_from": "the Materials Project"}], "energy_above_that_mixture_meV_per_atom": 2}, "notes_on_the_results": {"notes": ["Through its 6 F, Mg shares corners with 3 Mg (Mg–F–Mg 180°) and 3 Cd. Through its 6 F, Cd shares corners with 6 Mg. That count leaves out Rb.", "The relaxed crystal is itself among the listed phases, one from Alexandria.", "No moments survive from a start with parallel spins.", "The band gap is indirect, from A to Γ. The least direct gap lies at Γ."]}, "run_times": {"relaxation_and_ground_state": ["The learned potential PET-MAD, first guess at the structure, which DFT may not use (15 atoms): 13 s on 4 vCPUs (AMD EPYC).", "r²SCAN single point, 2 runs (15 atoms): 13 s (4×4×4 k-mesh, spin-polarised) and 16 s (240 k-points) on 4 vCPUs (Intel Xeon).", "r²SCAN relaxation (15 atoms, 4×4×4 k-mesh, 4 steps): 12 s on 4 vCPUs (Intel Xeon).", "r²SCAN single point with band energies, 2 runs (15 atoms, 4×4×4 k-mesh): 8 s (bands at 13 k-points) and 18 s (bands at 39 k-points) on 4 vCPUs (Intel Xeon).", "Together these used 5.3 vCPU-minutes."]}}